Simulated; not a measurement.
{"formula": "KCaScCl6", "space_group": "P-31c", "property": "orbital make-up of the electronic states", "method": {"name": "r²SCAN+rVV10, with Löwdin's projections of the states", "program": "our DFT code", "known_error": "In our tests on 61 crystals, our DFT code and VASP agreed within 0.05 eV on a centre and 1 point on a share nine times in ten, but another choice of orbitals often changes a share by 10 to 60% of itself, and typically moves a centre by 0.1 eV, or by 0.3 for an early metal's d and 0.7 for a metal's p."}, "notes": ["Our DFT code projects the states on free atoms' orbitals, made orthogonal by Löwdin's method, and our own script averages over energy, so counts and shares are approximate.", "A shell's centre is the mean energy of the middle 80% of its filled states, over all its element's atoms, and its marks are the means around their 10% and 90% points. Its count includes its share of the bonds, so a formally empty shell has one too.", "Energies are from the valence-band top, and states are counted down to −17 eV. A shell may have gaps between its marks, so its centre is a mean and needn't be a level. Weight in a distant band can pull a mark far out, and the centre too.", "The shares of the highest filled and the lowest empty state are means over any states that are degenerate with them. Those within 0.3 eV can differ, since a flatter band nearby can outweigh that state.", "The rest of the states lies in shells that aren't named, such as most elements' outer s, or in no orbital, as between the atoms. Most metals' empty p shells aren't projected on, so their neighbours' counts and shares take in part of that weight.", "The empty d shell of Ca is projected on for the shares, and not for the counts.", "The d shells of Ca and Sc are wide enough to take in part of the neighbours' states, so their weight in the filled states can be too high.", "The remaining notes are on the crystal's structure and ground state.", "The gap of a halide in r²SCAN+rVV10 is typically 25 to 35% too narrow, by our tests."], "values": {"filled_shells": {"K 3p": {"electrons_per_atom": 6.0, "centre_eV": -10.77, "lower_mark_eV": -10.8, "upper_mark_eV": -10.8}, "Sc 3d": {"electrons_per_atom": 1.5, "centre_eV": null, "lower_mark_eV": null, "upper_mark_eV": -1.1}, "Cl 3p": {"electrons_per_atom": 5.6, "centre_eV": -1.05, "lower_mark_eV": -2.0, "upper_mark_eV": -0.2}}, "shares_within_0.3_eV_of_the_valence_band_top_percent": {"Cl 3p": 98, "Ca 3d": 1, "the rest": 1}, "shares_within_0.3_eV_of_the_conduction_band_bottom_percent": {"Sc 3d": 87, "Cl 3p": 9, "Ca 3d": 1, "the rest": 4}, "shares_of_the_highest_filled_state_percent": {"Cl 3p": 99}, "shares_of_the_lowest_empty_state_percent": {"Sc 3d": 86, "Cl 3p": 9, "Ca 3d": 2, "the rest": 4}}, "structure": {"cell": {"a": 6.836, "c": 12.871}, "sites": [["K", "2b", 0, 0, 0], ["Ca", "2c", "1/3", "2/3", 0.25], ["Sc", "2d", "2/3", "1/3", 0.25], ["Cl", "12i", 0.0249, 0.3816, 0.6374]], "relaxed_in": "r²SCAN+rVV10", "starting_structure": "a calculated one from the Alexandria database"}, "ground_state": {"method": "r²SCAN+rVV10", "program": "our DFT code", "energy_above_hull_meV_per_atom": 4, "magnetic_order": "none"}, "notes_on_the_results": {"notes": ["Part of Sc 3d lies far down, among the s bands, which pull its lower mark down to −10.2 eV, and can pull its centre too, which comes out at −2.16 eV, so neither is given as a value.", "The highest energy at which K 3p holds most of the states is −10.75 eV, and the next band begins 8.20 eV above that."]}, "run_times": {"this_property": ["Our DFT code, r²SCAN+rVV10 single point with density of states, 2 runs (18 atoms, 75 k-points, 500-point k-mesh for the density of states): 23 to 25 s each on 16 vCPUs (Intel Xeon).", "Of these, the runs added for the analysis of the shells (methods run: r²SCAN+rVV10) used 6.1 vCPU-minutes.", "Of these, the runs added for the analysis of the band edges (methods run: r²SCAN+rVV10) used 6.7 vCPU-minutes.", "A calculation may also rest on runs that weren't added for it."]}}